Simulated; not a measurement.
{"formula": "Rh3SBr7", "space_group": "P3m1", "property": "effective masses", "method": {"name": "r²SCAN+rVV10 without spin–orbit coupling or phonons, as the bare bands' conductivity masses, averaged over each edge's carriers at 300 K", "program": "The DFT code and BoltzTraP2 26.3.1"}, "notes": ["A carrier's mass is the harmonic mean over directions.", "The distance to the next band is the least at one k-point, among the states within 0.1 eV of the edge.", "The remaining notes are on the crystal's structure and ground state.", "In our tests on compounds of Rh, Ir, Pd, Pt or Au with oxygen or a halogen, the gap in r²SCAN+rVV10 was typically 30 to 50% narrower than HSE06's, which may itself be too wide."], "caution": "Some of these results are doubtful; see the notes after them.", "structure": {"cell": {"a": 7.21, "c": 5.887}, "sites": [["Rh", "3d", 0.1613, 0.8387, 0], ["S", "1a", 0, 0, 0.1906], ["Br", "1b", "1/3", "2/3", 0.7544], ["Br", "3d", 0.497, 0.503, 0.2336], ["Br", "3d", 0.8382, 0.1618, 0.7535]], "relaxed_in": "r²SCAN+rVV10", "starting_structure": "a calculated one, made by putting other elements into a structure from the Materials Project or the Crystallography Open Database and relaxing it with the learned potential PET-OMat"}, "values": {"electron_mass_mₑ": 1.2, "electron_masses_by_direction_mₑ": {"in the ab plane": 1.0, "along c": 1.6}, "electron_density_of_states_mass_mₑ": 5.7, "effective_density_of_conduction_states_at_300_K_per_cm3": 3.4e+20, "conduction_bottom_at": "M", "distance_to_the_next_conduction_band_eV": 0.04, "hole_mass_mₑ": 3.7, "hole_masses_by_direction_mₑ": {"in the ab plane": 3.2, "along c": 5.7}, "hole_density_of_states_mass_mₑ": 6.7, "effective_density_of_valence_states_at_300_K_per_cm3": 4.4e+20, "valence_top_at": "K", "distance_to_the_next_valence_band_eV": 0.09}, "ground_state": {"method": "r²SCAN+rVV10", "program": "dft", "energy_above_hull_meV_per_atom": 25, "magnetic_order": "none"}, "notes_on_the_results": {"notes": ["The conduction band comes within 0.02 eV of its bottom at K too.", "HSE06 puts a band edge in another valley, so the masses may differ from these.", "The gap of these bands, 1.19 eV, is well under HSE06's with spin–orbit coupling, 2.10, but HSE06 can overstate the gaps of such compounds, so either may be the nearer."], "on_the_method": {"known_error": "We have no test on bands as narrow as its holes', whose masses depend strongly on the functional, and whose real carriers often hop as small polarons."}}, "run_times": {"this_property": ["r²SCAN+rVV10 single point with band energies (11 atoms, 48 k-points, bands at 31 k-points): 12 s on 4 vCPUs (Intel Xeon).", "r²SCAN+rVV10 single point with band energies, 5 runs (11 atoms, 48 k-points): from 14 s to 21 s (both of those: bands at 320 k-points) on 16 vCPUs, summing to 94 s.", "BoltzTraP2, band interpolation and Boltzmann transport (11 atoms, 7 bands, 573 irreducible k-points): 18 s on 4 vCPUs (AMD EPYC).", "Together these used 27 vCPU-minutes."]}}